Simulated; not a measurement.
{"title": "F₂ breaking the Ge–Ge chain bond of (*Ge)(*GeH)₂GeF, on Ge(110), with one H on each top Ge atom", "sort": "cleavage of a chain bond", "process": "chemical etching, by neutral molecules or atoms in a vacuum, with no ions, light or solvent", "equation": "(*Ge)(*GeH)₂GeF + F₂(g) → (*Ge)(*GeH)GeF₂ + *GeHF", "notation": "A star marks an atom that is bound to the rest of the solid, a dot a dangling bond, and (g) one molecule or atom in the gas.", "surface": "Ge(110), with one H on each top Ge atom. On the reacting Ge atom, F took the place of H.", "molecules": ["F₂, fluorine"], "series": [{"series": "A molecule breaks one of a surface atom's bonds (the proton's relay: none; the surface: Ge(110), with one H on each top Ge atom; the site: 1; the bond: to *GeH (a chain bond); the atom's end groups: F; the atom's bonds to the solid: 3)", "what_changes": "the etchant", "here": "F₂"}, {"series": "A molecule breaks one of a surface atom's bonds (the etchant: F₂; the proton's relay: none; the surface: Ge(110), with one H on each top Ge atom; the site: 1; the atom's end groups: F; the atom's bonds to the solid: 3; the kind of bond: one to the solid)", "what_changes": "the bond", "here": "to *GeH (a chain bond)"}, {"series": "A molecule breaks one of a surface atom's bonds (the etchant: F₂; the proton's relay: none; the surface: Ge(110), with one H on each top Ge atom; the site: 1; the bond: to *GeH (a chain bond); the atom's bonds to the solid: 3)", "what_changes": "the atom's end groups", "here": "F"}, {"series": "A molecule breaks one of a surface atom's bonds (the etchant: F₂; the proton's relay: none; the atom's end groups: F; the atom's bonds to the solid: 3; the kind of bond: one to the solid)", "what_changes": "the surface and its site, and where an atom has unlike bonds the one that breaks", "here": "Ge(110), with one H on each top Ge atom; site 1; (*Ge)(*GeH)₂GeF; bond to *GeH (a chain bond)"}, {"series": "A molecule breaks one of a surface atom's bonds (the etchant: F₂; the proton's relay: none; the surface: Ge(110), with one H on each top Ge atom; the site: 1; the atom's end groups at first: F; the kind of bond: one to the solid; the earlier steps' gas: HF)", "what_changes": "the number of earlier steps on that atom, and where an atom has unlike bonds the one that breaks", "here": "0, (*Ge)(*GeH)₂GeF, bond to *GeH (a chain bond)"}, {"series": "A molecule breaks one of a surface atom's bonds (the etchant: X₂; the proton's relay: none; the surface: Ge(110), with one H on each top Ge atom; the site: 1; the bond: to *GeH (a chain bond); the atom's end groups: X; the atom's bonds to the solid: 3)", "what_changes": "the halogen X", "here": "F"}], "method": {"slab": "The slab was cut from the bulk crystal, with 5 atomic layers and an H-capped back. The lowest layer and its H are held. For this record DFT relaxed all but the 24 held atoms of the slab's 84 (Ge₆₀H₂₃F), in a periodic cell of 12.00 by 11.31 Å at 90° (1.36 nm²) that is 27.5 Å high. The cell's sides and the held atoms' places were set beforehand, with our DFT code, another plane-wave PAW code.", "dft": "Plane-wave PAW DFT in VASP 6.6.1, with a cutoff of 500 eV, a 2×2 mesh of k-points shifted from Γ by 0.5 and 0.5 of a step, Gaussian smearing of 0.01 eV and a dipole correction. Each gas is one molecule in a box, at the same cutoff. The PAW datasets are VASP's F_GW_new, Ge_GW, Ge_d and H_GW, whose projectors are applied in real space on slabs. Of an element's two, the one with the d shell as valence is for its atoms in the bonds that the search named, those that leave, those bound to N, O or F before the step, and a gas's. Structures were converged on r²SCAN+rVV10's own forces, to 0.045 eV/Å unless a doubt says otherwise, by our optimiser, in which a learned potential only chooses the next point. Each energy is then a single point from a fresh start, with its total moment held at a whole number. Where a closed shell on a slab had orbitals that polarise easily, or a narrow gap, a start with opposed moments was tried too, and a triplet if that won, if the gap was narrow or, in r²SCAN+rVV10, if one atom had filled and empty levels close together. A molecule with a small gap was tried at other total moments. Other methods began from r²SCAN+rVV10's moments, and on a slab kept an open shell's total. The lowest state is given, and that search can miss a lower one. The values in HSE06-D3(BJ), rev-vdW-DF2 and RPBE are such single points on r²SCAN+rVV10's structures, and not those methods' own minima or saddles. RPBE has no dispersion term, so can put a state that dispersion binds, as it does a large adsorbed molecule, far too high. Short launches in RPBE start each run, seed its spins, and print the charges of r²SCAN+rVV10's orbitals, which they then hold still. Their energies and forces, of which VASP can warn, aren't used. HSE06's exact exchange is on VASP's coarser grid (PRECFOCK = Fast), which by an estimate puts about 1% of such cases off by 0.02 to 0.05 eV, or over 10% of a small value.", "search": "Paths were searched with the potential PET-MAD (PET-MAD-S 1.6, learned from r²SCAN without spin), with D3(BJ) added. From 2 choices of reacting atoms it relaxed 80 poses with the bonds half made, tried to climb from 2 of them to saddles, and drove the bonds from 26 other starts, and found 0 paths. The lowest paths, if any, were then tried in DFT. A lower path, or another reaction altogether, may exist. Any barrier between the gas and the path's start wasn't searched for in DFT. Beside those counts, a second search from 22 new starts, with another learned potential, offered DFT no further path. Paths that begin after some other reaction were refused. That was so for 1 of the first search's tries, so another reaction may come first. The lowest product was also sought by a second search, from new starts. Products with no other broken bond were also sought from every side of the bond. The searches for paths gave DFT none of this step. In a further try DFT led the etchant to the bond along 2 open lines, which PET-MAD had helped to choose. On a line, one of the etchant's atoms was held near points 0.2 Å apart while the rest relaxed roughly, and was then let go. Saddles were sought freely from the humps of any line that ended as asked. Of 2 starts, 1 gave the step's new bonds with no other change, and 1 took the etchant to another atom or bond. The path that is given came from that try.", "clusters": "A value “on a cluster” is the slab's in HSE06-D3(BJ), plus the named method's less HSE06-D3(BJ)'s on H13F3Ge6, which is cut from each structure around the reacting atoms, with H on its 10 cut bonds. A gas is its own cluster. Those runs are PySCF's, all-electron and scalar-relativistic (X2C), with density fitting and no counterpoise correction. The functionals are in x2c-TZVPPall with added diffuse functions, and the VV10 and rVV10 terms are evaluated on densities that were converged without them. Whatever the cluster leaves out, such as most of a molecule's binding by dispersion, stays the hybrid's. As a test of the cut, the change from r²SCAN+rVV10 to HSE06-D3(BJ) in the reaction energy differs by 0.04 eV between cluster and slab, or 1% of that value. In six steps of deposition, ωB97M-V's values on a cluster lay a mean 0.07 eV (6%) from its values on the whole slab in our DFT code, mostly binding more, and 0.19 eV (25%) for one adsorption.", "zero_point_terms": "They are harmonic, from the vibrations of 12 atoms at and around the reacting bonds, with all the others held. DFT's are from central differences of 0.03 Å, which soften the turning of an X–H, so that a free H₂'s or HF's reads up to about 200i cm⁻¹. "}, "known_errors": ["Where 17 saddles from the same search were set against experiments, mostly for small molecules on silicon and metals, r²SCAN+rVV10's energy from the gas was off by 0.38 eV on average (70% of their mean size), and too low in 16. Against seven measured activation energies of eliminations from silanes, halodisilanes and germanes in the gas, r²SCAN+rVV10 with zero-point terms was off by 0.18 eV on average (8%), and missed our mark on the changes between like reactions (0.28 eV off, or about 100% of their mean size). On those molecules ωB97M-V (7%) and CCSD(T) (5%) met our marks. The highest step of one atom's removal didn't predict the measured activation energies of eight whole etches of Si and SiO₂, and missed our mark. Three of those, all by halogens or their atoms, had a stage for which no path to a stable product was found, and the other five were off by 0.8 eV on average (about 80%). These checks, and any counts of repeated searches, are from calculations in our DFT code, another code. The quickest 26 of 28 steps that were searched afresh in both codes had the same sort of outcome, though in one a search found only a part of the path. Their r²SCAN+rVV10 barriers and other energies differed by a mean 0.018 eV (under 2%), and by at most 0.05 eV but for two reaction energies (0.13 and 0.28 eV), whose searches probably found different products. The other 2 weren't compared.", "In a random 44 steps with a whole barrier, a harder search from another seed moved that by a mean 0.04 eV (3%), and lowered no highest saddle by over 0.05 eV, but in two it found only a barrier 0.3 or 0.5 eV (5 or 48%) higher. Of eight with a partial or stray path, it lowered one by 1.05 eV (75% of those barriers' mean). Of 11 with no barrier, it gave a saddle in one. ", "Energies are electronic ones, extrapolated to no smearing, with no zero-point, thermal or entropy terms and no spin–orbit coupling. They hold for this slab and coverage, and the slab's size wasn't varied for this case."], "doubts": ["In this step both of the molecule's halves form new bonds. A step in which one atom is taken and the rest escapes as a radical wasn't searched, and may be easier."], "reacting_bonds": {"mechanism_searched": "The reacting Ge atom gains F, and the Ge atom from which it parts gains F.", "site_and_mechanism": "directly", "bonds_to_form": ["Ge49–F85", "Ge55–F86"], "bonds_to_break": ["F85–F86", "Ge49–Ge55"]}, "outcome": "No barrier was found along this path. DFT followed it to the reacted state. It starts 0.09 eV below the reactants apart, with the gas's nearest atom 2.9 Å from one of the surface's. The etchant was led in along one line, and was let go 2.2 Å from the atom at which it was aimed. From any point to a later one the energy rose by no more than 0.01 eV. A free etchant may well be drawn to another atom first. Only one of the molecule's atoms was led. The molecule's second half reaches its atom only as the structure relaxes, on a stretch where no other spin state was tried. It may well land elsewhere, or escape.", "values": [{"quantity": "barrier from the path's start to its end", "definition": "No saddle was found, in r²SCAN+rVV10. The other methods didn't test that.", "eV": {"r²SCAN+rVV10": 0.0}}, {"quantity": "reaction energy", "definition": "The energy of the path's end less that of the reactants apart. It's negative where the step releases energy. The product is the minimum in which this path ends, and may not be the lowest.", "eV": {"r²SCAN+rVV10": -5.72, "HSE06-D3(BJ)": -5.45, "rev-vdW-DF2": -5.38, "RPBE": -4.7, "ωB97M-V on a cluster": -5.73}, "agreement": "The slab's 3 methods with dispersion agree on the sign, and span 0.34 eV, or 6% of r²SCAN+rVV10's value. RPBE, without dispersion, has the same sign as r²SCAN+rVV10.", "zero_point_term_to_add_eV": {"r²SCAN+rVV10": 0.06}}], "notes": ["A separate search over sites and conformers found no product of this equation alone that lies more than 0.05 eV below this path's."], "states": {"about": "All of these are r²SCAN+rVV10's, unless a key names another method. An atom's number is its place in the cell, and a bonded neighbour is any atom within about 1.3 times the sum of the covalent radii, which at a saddle can be a mere contact. Energies count from the surface before the step, with any arriving gas far away. Stiff vibrations are the harmonic ones above 1300 cm⁻¹, of the atoms around the reacting bonds alone. A slab's gap and edges are those of the whole thin slab at its k-points, surface states and underside included, so they aren't the material's own. Those points omit Γ, so they can overstate even the slab's gap, and serve only to compare states. Where a molecule has no bound empty level, its LUMO is a state of its box. The dipole is the whole cell's, and is positive where its positive end is on top. Bader's charges are left out where their basins were doubtful, and on a slab with covalent bonds between like atoms, where their signs can mislead. Hirshfeld's are on another scale, and are usually several times smaller. ", "in_order": [{"state": "the surface before the step", "is": "a minimum", "lengths_Å": {"Ge49–Ge55": 2.44}, "stiff_vibrations_per_cm": [2047, 2050, 2074], "bonded_neighbours_Å": {"Ge49": "F84 1.78, Ge57 2.44, Ge55 2.44, Ge45 2.44", "Ge55": "H78 1.54, Ge53 2.43, Ge49 2.44, Ge38 2.44"}, "hirshfeld_charges_e": {"Ge49": 0.18, "Ge55": 0.06}, "gap_eV": {"r²SCAN+rVV10": 2.13, "HSE06-D3(BJ)": 2.48}, "band_edges_from_the_vacuum_eV": {"r²SCAN+rVV10": {"highest_filled": -5.18, "lowest_empty": -3.05}, "HSE06-D3(BJ)": {"highest_filled": -5.36, "lowest_empty": -2.88}}, "dipole_e_Å": -0.17}, {"state": "the arriving gas", "is": "a molecule of F₂", "lengths_Å": {"F85–F86": 1.4}, "bonded_neighbours_Å": {"F85": "F86 1.40", "F86": "F85 1.40"}, "hirshfeld_charges_e": {"F85": 0.0, "F86": 0.0}, "homo_lumo_gap_eV": {"r²SCAN+rVV10": 4.66, "HSE06-D3(BJ)": 7.13}}, {"state": "the path's start", "is": "no minimum, but the outer end of the line along which the etchant was led", "energy_eV": -0.09, "lengths_Å": {"Ge49–F85": 3.87, "Ge55–F86": 5.0, "F85–F86": 1.41, "Ge49–Ge55": 2.43}}, {"state": "the path's end", "is": "a minimum", "energy_eV": -5.72, "lengths_Å": {"Ge49–F85": 1.76, "Ge55–F86": 1.79, "F85–F86": 2.54, "Ge49–Ge55": 3.63}, "stiff_vibrations_per_cm": [2081, 2083, 2103], "bonded_neighbours_Å": {"Ge49": "F85 1.76, F84 1.77, Ge45 2.44, Ge57 2.44", "Ge55": "H78 1.54, F86 1.79, Ge38 2.42, Ge53 2.43", "F85": "Ge49 1.76", "F86": "Ge55 1.79"}, "hirshfeld_charges_e": {"Ge49": 0.34, "Ge55": 0.23, "F85": -0.22, "F86": -0.22}, "gap_eV": {"r²SCAN+rVV10": 2.05, "HSE06-D3(BJ)": 2.42}, "dipole_e_Å": -0.28}]}, "structures": {"about": "Positions in Å of the reacting groups and the atoms that hold them, with the vacuum along +z. The minima and saddles are r²SCAN+rVV10's. The slab is periodic in its plane, so two bonded atoms may be printed a cell apart.", "the path's start": "Ge38 4.00 4.25 13.23; Ge45 6.00 -0.03 13.20; Ge49 6.00 1.47 15.12; Ge53 2.00 1.43 15.22; Ge55 3.98 2.83 15.22; Ge57 8.02 2.82 15.22; H78 4.02 3.72 16.48; F84 5.98 0.42 16.56; F85 5.61 2.12 18.92; F86 5.77 3.14 19.88", "the path's end": "Ge38 3.95 4.31 13.17; Ge45 6.02 -0.09 13.17; Ge49 6.39 1.05 15.29; Ge53 2.03 1.40 15.26; Ge55 3.54 3.31 15.34; Ge57 8.03 2.86 15.28; H78 2.85 4.32 16.27; F84 7.35 -0.10 16.24; F85 4.91 0.79 16.22; F86 5.16 3.31 16.10"}, "run_times": ["search for the step's paths with the learned potential PET-MAD and D3(BJ), 2 runs (86 atoms): 748 to 4,050 s each on 16 vCPUs (AMD EPYC, Intel Xeon).", "starts for a second search with the learned potential PET-MAD and D3(BJ), 2 runs (86 atoms): 147 to 400 s each on 8 vCPUs (AMD EPYC).", "searches for saddles and their ends with a learned potential, and not DFT, 2 runs (86 atoms): 131 to 398 s each on one shared H100.", "search for the lowest product with the learned potential PET-MAD and D3(BJ) (86 atoms): 211 s on 16 vCPUs (AMD EPYC).", "search for open lines to the bond with the learned potential PET-MAD and D3(BJ) (86 atoms): 516 s on 16 vCPUs (AMD EPYC).", "first guesses at the step's saddles with the learned potential PET-MAD and D3(BJ) (86 atoms): 141 s on 16 vCPUs (AMD EPYC).", "relaxations with a learned potential, and not DFT (86 atoms): 55 s on one shared H100.", "checks of the proposed structures with the learned potential PET-MAD and D3(BJ) (86 atoms): 15 s on 8 vCPUs (Intel Xeon).", "search for an intact product with the learned potential PET-MAD and D3(BJ) (86 atoms): 215 s on 16 vCPUs (AMD EPYC).", "single points of a molecule or a capped cluster in HSE06-D3(BJ), ωB97M-V, r²SCAN+rVV10, in a triple-zeta basis, in PySCF, 2 runs (20 to 22 atoms): 217 to 252 s each on 16 vCPUs (AMD EPYC).", "single points of a molecule or a capped cluster in HSE06-D3(BJ), ωB97M-V, r²SCAN+rVV10, in a triple-zeta basis, in PySCF (2 atoms): 13 s on 8 vCPUs (AMD EPYC)."]}